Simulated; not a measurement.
{"formula": "In2NpBr3F3", "space_group": "Imm2", "property": "magnetic ground state among collinear orders", "method": {"name": "r²SCAN", "program": "dft", "known_error": "On compounds of Ce, Yb and the actinides in our tests, it told rightly whether a magnet has a net moment or is an antiferromagnet in 29 of 41, and gave moments to 30 of 43 that have no magnetic order."}, "notes": ["The moments are spins alone, and a site's is that within a sphere whose radius is about 0.4 of its atom's shortest bond.", "The crystal's structure is within 0.1 Å of space group Amm2.", "A partly filled 5f shell has several states in r²SCAN, and a calculation can end in one that is up to 0.1 eV per atom above the lowest, with another gap and another ranking of the magnetic orders. In our tests, r²SCAN's volumes for metals with moments on uranium, plutonium or americium ran from 6% too small to 15% too large. An order of the 5f electrons can distort a crystal far more here than it really does: in our tests it strained a cubic one by 3.5%.", "The moments on neptunium are the spins alone, without the orbital moment, which opposes the spin and is usually as large or larger. The real moments on neptunium, and their order, may be quite different, and in many such metals they vanish.", "The fillings of the 5f orbitals in these states weren't compared, so some of the difference between them may not be a coupling of the spins.", "Without a U, r²SCAN can turn an insulating oxide or halide with moments into a metal.", "r²SCAN can give a metal moments that are too large, or that the real one lacks, and can choose the wrong order."], "caution": "Some of these results are doubtful; see the notes after them.", "values": {"magnetic_order": "antiferromagnetic", "kind_of_order_is_decided_in_this_method": true, "net_moment_μB_per_formula_unit": 0.0, "site_moments_μB": {"Np": [3.25, -3.25]}, "list_of_orders": [{"order": "the ground state's order (spins opposed in half of the Np–Np pairs at 3.73 Å and 2/3 at 8.00 Å)", "energy_meV_per_magnetic_atom": -115}, {"order": "spins opposed in none of the Np–Np pairs at 3.73 Å and 2/3 at 8.00 Å", "energy_meV_per_magnetic_atom": -94}, {"order": "spins opposed in half of the Np–Np pairs at 3.73 Å and none at 8.00 Å", "energy_meV_per_magnetic_atom": -92}, {"order": "spins opposed in all of the Np–Np pairs at 3.73 Å and 2/3 at 8.00 Å", "energy_meV_per_magnetic_atom": -37}, {"order": "parallel spins", "energy_meV_per_magnetic_atom": 0}]}, "structure": {"cell": {"a": 7.465, "b": 14.364, "c": 7.626}, "sites": [["In", "4d", 0, 0.1651, 0], ["In", "4d", 0, 0.3353, 0.4969], ["Np", "4c", 0.2491, 0, 0.5396], ["Br", "4c", 0.2486, 0, 0.9524], ["Br", "8e", 0.2499, 0.3081, 0.828], ["F", "2a", 0, 0, 0.351], ["F", "2b", 0, 0.5, 0.8511], ["F", "4d", 0, 0.0914, 0.6451], ["F", "4d", 0, 0.4083, 0.1472]], "relaxed_in": "r²SCAN", "starting_structure": "a calculated one from the Alexandria database"}, "ground_state": {"method": "r²SCAN", "program": "dft", "energy_above_hull_meV_per_atom": 214}, "notes_on_the_results": {"notes": ["By their coarse meshes of k-points, the list's energies can be several meV off.", "The crystal's relaxation began in space group P-62m with 9 atoms in the primitive cell, and didn't keep that symmetry.", "Spins are opposed in all of the Np–Np pairs at 3.72 Å and in none at 3.75 Å. The spins form (101) layers 2.7 Å apart, two up and two down. In the usual hexagonal axes of the undistorted crystal, they are (111) layers.", "This is the lowest state found from ten collinear starts. The list's distances and energies, per Np, are from rougher runs with fewer k-points, on the structure relaxed from parallel spins. With the two compared states relaxed and with the full k-points, this state lies 105 meV per Np below parallel spins. The list leaves out further states, from +0.1 up.", "The ground state's Fermi level lies about 0.9 eV below a gap of about 0.6 eV, with 4 holes between them for every 36 atoms. Spin–orbit coupling, which is left out, splits the 5f bands of neptunium, and DFT can miss strong correlation in them, so the real states at the Fermi level may be quite different.", "A further run with spin–orbit coupling didn't finish."]}}